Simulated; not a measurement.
{"formula": "Sr2Al2O5", "space_group": "Ima2", "property": "surface energy and band edges", "of": {"face": "(4 1 1)", "terminations": ["3 O, with O at 0.24 Å beneath it as cut", "2 O, with O at 0.26 Å beneath it as cut"]}, "method": {"name": "r²SCAN on a slab", "program": "dft"}, "notes": ["The cut parts a slightly buckled plane of atoms, and a face that ends in the whole plane can have very different values.", "The cut breaks 19.2 Sr–O (2.48 to 2.83 Å) and 8.4 Al–O (1.75 to 2.12 Å) bonds per nm², for the two new faces together.", "The slab's two sides differ, so its energy and stress are their means, and any pair of numbers is in the order of the terminations.", "The slab is bare and stoichiometric. A learned potential (PET-OMat) chose its cut.", "The remaining notes are on the crystal's structure and ground state.", "The gap in r²SCAN is typically 20 to 30% too narrow, by our tests."], "caution": "Some of these results are doubtful; see the notes after them.", "values": {"mean_surface_energy_J_per_m2": null, "ionisation_energy_eV": null, "electron_affinity_eV": null}, "structure": {"cell": {"a": 14.867, "b": 5.547, "c": 5.423}, "sites": [["Sr", "8c", 0.1116, 0.0122, 0], ["Al", "4a", 0, 0, 0.4963], ["Al", "4b", 0.25, 0.572, 0.0237], ["O", "4b", 0.25, 0.6739, 0.33], ["O", "8c", 0.0072, 0.7478, 0.2474], ["O", "8c", 0.1414, 0.0489, 0.4858]], "relaxed_in": "r²SCAN", "starting_structure": "a calculated one from the Alexandria database", "slab": {"atoms": 108, "thickness_A": 16.1, "surface_cell": {"a": 7.76, "b": 11.36, "gamma": 71.0}}}, "ground_state": {"method": "r²SCAN", "program": "dft", "energy_above_hull_meV_per_atom": 52, "magnetic_order": "none"}, "notes_on_the_results": {"notes": ["As cut, the slab has an electric field inside, from a polar cut or from charge that passes between its sides, and it wasn't relaxed. Another termination of this face needn't have one. Such a field tilts a slab's levels, and makes its energy depend on its thickness. So its figures are unreliable, and none is given as a value."], "on_the_method": {"known_error": "None applies, since it gives no value."}}, "run_times": {"this_property": ["The learned potential PET-OMat, first guess at the structure, which DFT may not use (18 atoms): 10 s on 4 vCPUs (AMD EPYC).", "The learned potential PET-OMat, screening and relaxations of candidate slabs, 5 runs (at most 128 atoms): from 1.7 min (1 face) to 7.9 min (12 faces) on 16 vCPUs, summing to 18 min.", "r²SCAN single point, 18 runs: from 20 s (72 atoms, 4 k-points, cell with vacuum) to 5.1 min (36 atoms, 455 k-points) on 16 vCPUs, summing to 37 min.", "r²SCAN single point, 3 runs (18 atoms): from 15 s (4×4×4 k-mesh) to 24 s (60 k-points) on 4 vCPUs (AMD EPYC), summing to 58 s.", "r²SCAN single point, 3 runs: from 21 s (36 atoms, 30 k-points) to 2.7 min (18 atoms, 900 k-points) on 4 vCPUs (Intel Xeon), summing to 3.5 min.", "r²SCAN single point (72 atoms, 6 k-points, cell with vacuum): 29 s on 16 vCPUs (AMD EPYC).", "r²SCAN relaxation in a fixed cell (72 atoms, 4 k-points, cell with vacuum, 6 steps): 86 s on 4 vCPUs (Intel Xeon 6975P-C).", "r²SCAN relaxation in a fixed cell (108 atoms, 4 k-points, cell with vacuum, 8 steps): 2.5 min on 16 vCPUs (Intel Xeon).", "r²SCAN single point with band energies (108 atoms, 6 k-points, bands at 17 k-points, cell with vacuum): 1.9 min on 16 vCPUs (AMD EPYC).", "r²SCAN single point with band energies, 2 runs (18 atoms, 32 k-points, bands at 1 k-point): 8 to 12 s each on 4 vCPUs (AMD EPYC).", "HSE06 single point (18 atoms, 32 k-points): 20 s on 16 vCPUs (Intel Xeon).", "HSE06 single point (72 atoms, 4 k-points, cell with vacuum): 69 s on 16 vCPUs (AMD EPYC).", "Together these used 17 vCPU-hours.", "These runs were for 6 cuts of its faces together."]}}